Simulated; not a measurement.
{"formula": "K2Fe2Cl7", "space_group": "C2/m", "property": "relaxed structure and formation energy", "method": {"name": "r²SCAN+U+rVV10 (U = 2.5 eV on Fe)", "program": "dft", "known_error": "On oxides and halides with a U in our tests, it missed measured formation enthalpies by 0.03 eV per atom and volumes by 2% on average. Its competing phases and elements may have used any of our builds. Put on one zero, their energies agreed within 0.13 meV per atom in nine of ten, but about one magnetic run in fifty ended in another state."}, "notes": ["A learned potential took the relaxation's first steps, and DFT finished it. No distortion of lower symmetry was looked for, except any that an order of spins or orbitals brings, so the crystal may be unstable against one.", "The hull is built from a list of measured and predicted phases of these elements, in the same method. Most of those were relaxed by a learned potential and then loosely by DFT, which in a few left the potential's cell as it was.", "The energies of the metals with a U, and of O₂, F₂ and Cl₂, each have a shift that is fitted to measured formation enthalpies.", "A label such as Cl1 counts that element's sites, in the structure's order.", "The formation energy is relative to bcc K, Fe's fitted energy and Cl₂'s fitted energy.", "Our list of phases has no other structure of this formula, so none was compared.", "Its gap is called direct or indirect in the zone of the magnetic cell, which is twice as large as the crystal's primitive cell and folds its bands.", "In our tests on five chlorides and bromides, the gap in r²SCAN with a U was up to 1.5 eV too narrow.", "r²SCAN+U+rVV10 can choose the wrong magnetic order, or give one to a crystal that really has none."], "caution": "Some of these results are doubtful; see the notes after them.", "values": {"formation_energy_eV_per_atom": -1.476, "energy_above_hull_meV_per_atom": 98, "band_gap_eV": 0.99, "gap_is_direct": false, "least_direct_gap_eV": 1.0, "density_g_per_cm3": 2.11, "volume_Å3_per_atom": 31.38, "magnetic_order": "antiferromagnetic", "kind_of_order_is_decided_in_this_method": true, "net_moment_μB_per_formula_unit": 0.0, "dimensions_of_bonding": 3, "is_polar": false, "nearest_neighbours_Å": {"Fe–Cl": 2.23, "K–Cl": 3.08}, "neighbours": {"K": "6 Cl (2 at 3.08, 2 at 3.09 and 2 at 3.14 Å)", "Fe": "4 Cl (3 at 2.23 and 1 at 2.39 Å) [FeCl₄ tetrahedron, angles 103 to 115°]", "Cl1": "2 Fe at 2.39 Å (180° apart)", "Cl2": "1 Fe at 2.23 Å and 2 K at 3.14 Å", "Cl3": "1 Fe at 2.23 Å and 2 K at 3.08 and 3.09 Å"}, "lowest_mixture_of_other_formulas": [{"formula": "KFeCl4", "space_group": "P2_1/c", "share_of_atoms": 0.545, "formation_energy_eV_per_atom": -1.492, "structure_is_from": "the Materials Project"}, {"formula": "KFeCl3", "space_group": "Pnma", "share_of_atoms": 0.455, "formation_energy_eV_per_atom": -1.671, "structure_is_from": "the Materials Project"}], "energy_above_that_mixture_meV_per_atom": 98}, "structure": {"cell": {"a": 9.529, "b": 11.173, "c": 6.544, "beta": 97.72}, "sites": [["K", "4g", 0, 0.2764, 0], ["Fe", "4i", 0.2424, 0, 0.4436], ["Cl", "2c", 0, 0, 0.5], ["Cl", "4i", 0.3682, 0, 0.7559], ["Cl", "8j", 0.2616, 0.1668, 0.2611]], "relaxed_in": "r²SCAN+U+rVV10 (U = 2.5 eV on Fe)", "before_relaxation": {"source": "a calculated one from the Alexandria database", "space_group": "C2/m", "cell": {"a": 9.708, "b": 12.463, "c": 6.523, "beta": 100.21}, "sites": [["K", "4g", 0, 0.3019, 0], ["Fe", "4i", 0.2212, 0, 0.4171], ["Cl", "2c", 0, 0, 0.5], ["Cl", "4i", 0.3716, 0, 0.7181], ["Cl", "8j", 0.2391, 0.1493, 0.233]]}}, "notes_on_the_results": {"notes": ["In a separate calculation of its elastic constants at 0 K, a strain lowered the structure's energy, so it came out mechanically unstable. These values are for it undistorted.", "Through its 4 Cl, Fe shares a corner with 1 Fe (Fe–Cl–Fe 180°). That count leaves out K.", "Occupations of the d shells' natural orbitals, out of 1 for each spin, with U = 2.5 eV on Fe: Fe, majority 1.00 × 4, 0.99 and minority 0.64, 0.17 × 2, 0.07, 0.06."]}, "run_times": {"relaxation_and_ground_state": ["The learned potential PET-OMat, first guess at the structure, which DFT may not use (11 atoms): 10 s on 4 vCPUs (AMD EPYC).", "r²SCAN+U+rVV10 single point, 2 runs (11 atoms, 24 k-points, spin-polarised): 65 to 73 s each on 4 vCPUs (Intel Xeon).", "r²SCAN+U+rVV10 single point, 8 runs (spin-polarised, light settings): from 57 s (22 atoms, 32 k-points) to 13 min (22 atoms, 48 k-points) on 16 vCPUs (Intel Xeon), summing to 32 min.", "r²SCAN+U+rVV10 search for the lowest filling of the orbitals (11 atoms, 8 k-points, spin-polarised, light settings): 3.3 min on 4 vCPUs (Intel Xeon).", "r²SCAN+U+rVV10 single point, 2 runs (11 atoms): 17 s (54 k-points, light settings) and 20 s (24 k-points, spin-polarised) on 4 vCPUs (Intel Xeon).", "r²SCAN+U+rVV10 single point, 18 runs (spin-polarised): from 5 s (11 atoms, 64 k-points, light settings) to 42 s (22 atoms, 32 k-points, light settings) on 16 vCPUs, summing to 6.3 min.", "r²SCAN+U+rVV10 relaxation, 2 runs (11 atoms, spin-polarised): 7 s (54 k-points, 2 steps) and 19 s (24 k-points, 7 steps) on 16 vCPUs.", "r²SCAN+U+rVV10 single point with band energies, 2 runs (22 atoms, 64 k-points, spin-polarised): 21 s (bands at 41 k-points) and 29 s (bands at 81 k-points) on 16 vCPUs (AMD EPYC).", "Together these used 11 vCPU-hours."]}}